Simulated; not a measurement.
{"material": "amorphous La₂Si₂O₇", "defect": "Zn in place of La", "method": "These results are calculated by density functional theory, in the hybrid HSE06 unless a key names another functional. The film is modelled by 6 periodic cells, with no surface, which were chosen from 8 for a low energy, a wide gap and few dangling bonds. First the learned potential PET-MAD-S 1.6 quenched them from the melt at about 70 K/ps, with springs to keep hot anions from pairing. r²SCAN then aged each by keeping whichever of over 100 local disturbances lowered it, and r²SCAN+rVV10 relaxed it to zero stress. Plain r²SCAN then relaxed its atoms once more. Each site is a random La atom of a cell. The film only relaxes about the defect, and isn't melted or annealed with it, so an impurity that was there during growth may be bonded otherwise. Our plane-wave PAW DFT code relaxed each charge at fixed volume and spin, first in r²SCAN (500 eV) from distorted starts and from the neighbouring charges' structures, and then in HSE06 (450 eV) from the best of those, at Γ. Spin–orbit coupling and zero-point motion are left out. Charged cells have Kumagai and Oba's correction, and vertical levels that of Gake et al., both in our own code, with the film's dielectric constants from perturbation theory in r²SCAN, at Γ in one to three of its cells.", "known_error": "In our tests, mostly on vacancies, H and main-group guests in oxides and nitrides, a site's thermodynamic level in HSE06 moved by 0.05 eV in VASP at the same structures (root mean square), by 0.2 in a cell four times as large, and by 0.2 with 60% more starts, which moved a mean of six sites by 0.1. Most hardly moved, and a few by 1 eV or more. Those starts moved HSE06's vertical levels by 0.4 eV, and formation energies in both HSE06 and r²SCAN by 0.2, apart from two sites in Si₃N₄. Where we compared them, HSE06's gaps of such cells lay from about 1.5 eV under measured ones (SiO₂ and AlN) to about 1 over (Nb₂O₅), so whether a level near an edge is in a real film's gap isn't settled.", "check_against_measurements": "In HSE06, eleven vertical levels in amorphous oxides were 0.9 eV from measured absorption, photoemission and detrapping energies (root mean square), which misses our bar of 0.6, though an absorption also has the attraction that these leave out. The error in a change was 1.2 eV, against 2.1 for predicting none. HSE06's thermodynamic levels in two silicate glasses failed against redox potentials in melts: under 80% of pairs were in order, and changes were worse than predicting none. A melt compensates each charge and these cells don't, and the errors follow the defect's charge, by about 1 eV for each unit.", "definitions": "A level is the Fermi level at which two relaxed charges are equal in energy, whatever barrier lies between them. A vertical level keeps the atoms of its first charge, and has no attraction between electron and hole. Each method's edges are its own highest filled and lowest empty levels of the same cell with nothing added. They can be tail states, and they and the film's own traps can lie on the miscoordinated atoms that a fast quench leaves. U is the level at which a charge gains an electron less that at which it loses one. It is given only at sites where every carrier is on or beside the defect, and the spin on the Zn changes in both steps with no bond between anions made or broken, so its mean needn't be the difference of the mean levels. A carrier counts as spread if under about half of it lies in a sphere of 15 atoms' volume. So small a cell can't hold a shallow, hydrogen-like state. A state with no unpaired electron is spin-restricted. Each method has its own state of each charge, which is the lowest that it found, except that one with a spread carrier has to be 0.7 eV lower to count, and one with a carrier trapped elsewhere 0.5 eV. Charges that weren't tried can be lower, as the film itself can trap further carriers. A bond is any contact within 0.45 Å of the covalent radii's sum that no third atom bridges at over 80°. Formation energies have the Fermi level at the method's own valence edge, and exchange atoms with hcp Zn and double hcp La. They leave out what the glass itself gained, where undoing the defect shows a gain. If the Zn held all the change, its formal valence would be the charge plus 3.", "charges_tried": ["0", "−1"], "sites": 6, "levels": [{"charges": "0/−1", "above_valence_edge_in_hse06_ev": {"mean": 1.18, "standard_deviation": 0.21, "sites": 6}, "below_conduction_edge_in_hse06_ev": {"mean": 4.66, "standard_deviation": 0.33, "sites": 6}, "above_valence_edge_by_site_in_hse06_ev": [1.14, 0.89, 1.14, 1.34, 1.06, 1.5], "above_valence_edge_where_all_carriers_are_on_or_beside_the_defect_in_hse06_ev": {"mean": 1.02, "standard_deviation": 0.17, "sites": 2}, "above_valence_edge_in_r2scan_ev": {"mean": 0.5, "standard_deviation": 0.21, "sites": 6}, "notes_on_hse06": ["At 4 of the 6 sites a carrier lies mainly on the film's atoms beyond the defect's first neighbours at charge 0, in a trap that the film has anyway or that the defect made.", "At 2 of the 6 sites the spin changes on the atoms beside the Zn, and hardly on the Zn itself."]}], "vertical_levels": [{"from_charge": "0", "to_charge": "−1", "above_valence_edge_in_hse06_ev": {"mean": 3.1, "standard_deviation": 0.03, "sites": 2}, "below_conduction_edge_in_hse06_ev": {"mean": 2.81, "standard_deviation": 0.0, "sites": 2}, "above_valence_edge_by_site_in_hse06_ev": [null, 3.08, 3.13, null, null, null], "notes_on_hse06": ["At 4 of the 6 sites there is no value, as a carrier lay away from the defect, the orbital nearest the gap wasn't the defect's, the changed state wasn't found on it, or a calculation failed. The mean leaves such sites out."]}, {"from_charge": "−1", "to_charge": "0", "above_valence_edge_in_hse06_ev": {"mean": -0.04, "standard_deviation": 0.07, "sites": 2}, "below_conduction_edge_in_hse06_ev": {"mean": 5.96, "standard_deviation": 0.1, "sites": 2}, "above_valence_edge_by_site_in_hse06_ev": [null, 0.01, -0.09, null, null, null], "notes_on_hse06": ["At 4 of the 6 sites there is no value, as a carrier lay away from the defect, the orbital nearest the gap wasn't the defect's, the changed state wasn't found on it, or a calculation failed. The mean leaves such sites out.", "At 1 of the 6 sites it lies within the valence band."]}], "states_in_hse06": [{"charge": "0", "sites_by_where_its_carriers_lie": {"some trapped elsewhere in the film": 4, "on or beside the defect": 2}, "sites_where_it_is_the_lowest_of_the_charges_tried_somewhere_in_the_gap": 6, "sites_by_unpaired_electrons": {"1": 6}, "sites_by_element_with_most_spin": {"O": 6}, "the_guests_spin_and_bonds_are_of": "the 2 of these sites with no carrier elsewhere", "spin_on_the_added_Zn_where_the_state_has_unpaired_electrons": {"mean": 0.0, "standard_deviation": 0.01, "sites": 2}, "bonds_of_the_added_Zn": {"O": {"mean_number": 4.5, "mean_length_angstrom": 2.04}}, "formation_energy_in_r2scan_ev": {"mean": 7.48, "standard_deviation": 0.54, "sites": 6}}, {"charge": "−1", "sites_where_it_is_the_lowest_of_the_charges_tried_somewhere_in_the_gap": 6, "sites_by_unpaired_electrons": {"0": 6}, "bonds_of_the_added_Zn": {"O": {"mean_number": 4.0, "mean_length_angstrom": 2.01}}, "formation_energy_in_r2scan_ev": {"mean": 7.98, "standard_deviation": 0.52, "sites": 6}}], "film": {"cells": 6, "atoms_in_a_cell": {"La": 20, "O": 70, "Si": 20}, "atoms_of_all_its_cells_by_number_of_bonds_in_r2scan": {"La": {"6": 12, "7": 42, "8": 59, "9": 7}, "O": {"2": 26, "3": 247, "4": 147}, "Si": {"4": 120}}, "density_in_r2scan_rvv10_g_per_cm3": 4.7, "static_dielectric_constant_in_r2scan": 13.55, "electronic_dielectric_constant_in_r2scan": 3.26, "gap_in_hse06_ev": 5.83, "gap_in_r2scan_ev": 4.61, "cells_found_to_trap_one_hole_stably_with_nothing_added_in_hse06": "6 of 6", "level_of_that_hole_above_valence_edge_in_hse06_ev": {"mean": 1.02, "standard_deviation": 0.19, "sites": 6}, "cells_found_to_trap_one_electron_stably_with_nothing_added_in_hse06": "6 of 6", "level_of_that_electron_above_valence_edge_in_hse06_ev": {"mean": 5.15, "standard_deviation": 0.28, "sites": 6}}, "run_times": ["a batch of r²SCAN relaxations in our DFT code, 58 runs (110 atoms): 13 to 850 s each on 16 vCPUs (AMD EPYC).", "a batch of HSE06 relaxations in our DFT code, 27 runs (110 atoms): 50 to 1,288 s each on 16 vCPUs (AMD EPYC).", "a batch of HSE06 single points in our DFT code, 2 runs (110 atoms): 158 to 159 s each on 16 vCPUs (AMD EPYC)."]}